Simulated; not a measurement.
{"formula": "AgCu2PSe4", "space_group": "I-42m", "property": "electric field gradients and quadrupole couplings", "method": {"name": "r²SCAN", "program": "dft", "known_error": "In our tests on 74 crystals, 83 quadrupole couplings of various elements lay typically 10% from the measured ones, and within 25% four times in five, though small ones can be far off."}, "notes": ["The gradients are for atoms at rest. Vzz is the tensor's principal value of largest size. A coupling is the size of eQVzz/h, for the isotope's tabulated quadrupole moment Q (Stone, IAEA, INDC(NDS)-0833, 2021).", "The remaining notes are on the crystal's structure and ground state.", "r²SCAN puts Cu's and Ag's filled d levels too high, so such a compound's gap is typically 0.6 to 1.1 eV too narrow, and can close."], "values": {"sites": {"Ag": {"Vzz_1e21_V_per_m2": 8.41, "asymmetry": 0.0}, "Cu": {"Vzz_1e21_V_per_m2": -0.49, "asymmetry": 0.0, "Vzz_axis": "along c", "isotope": "63Cu", "quadrupole_coupling_size_MHz": 2.59, "highest_NQR_line_MHz": 1.3}, "P": {"Vzz_1e21_V_per_m2": 0.29, "asymmetry": 0.0}, "Se": {"Vzz_1e21_V_per_m2": 42.8, "asymmetry": 0.1}}}, "structure": {"cell": {"a": 5.789, "c": 10.385}, "sites": [["Ag", "2a", 0, 0, 0], ["Cu", "4d", 0, 0.5, 0.25], ["P", "2b", 0, 0, 0.5], ["Se", "8i", 0.2215, 0.2215, 0.3693]], "relaxed_in": "r²SCAN", "starting_structure": "a calculated one from the Alexandria database"}, "ground_state": {"method": "r²SCAN", "program": "dft", "energy_above_hull_meV_per_atom": 0, "magnetic_order": "none"}, "notes_on_the_results": {"notes": ["By Löwdin's projections, Cu's d orbitals hold 9.80 electrons, and dxy + dx²−y² − (dxz + dyz)/2 − dz² is −0.04, with z along the axis of Vzz. These counts move charge from anions to cations, so they compare only between sites with like neighbours, and to about 0.03 electron. A positive imbalance makes Vzz more positive, but uneven p orbitals, which aren't counted, often outweigh it."]}, "run_times": {"this_property": ["r²SCAN single point with electric field gradients (8 atoms, 245 k-points): 17 s on 4 vCPUs (Intel Xeon).", "r²SCAN single point (8 atoms, 245 k-points): 24 s on 4 vCPUs (Intel Xeon).", "Together these used 2.7 vCPU-minutes."]}}